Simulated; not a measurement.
{"formula": "TlAgCaF6", "space_group": "P4_2nm", "property": "electric field gradients and quadrupole couplings", "method": {"name": "r²SCAN", "program": "dft", "known_error": "In our tests on 74 crystals, 83 quadrupole couplings of various elements lay typically 10% from the measured ones, and within 25% four times in five, though small ones can be far off."}, "notes": ["The gradients are for atoms at rest. Vzz is the tensor's principal value of largest size. A coupling is the size of eQVzz/h, for the isotope's tabulated quadrupole moment Q (Stone, IAEA, INDC(NDS)-0833, 2021). A site's number counts its element's sites in the structure's order.", "Spin–orbit coupling is left out, which can move the gradients at and beside Tl. In our tests it moved some heavy elements' by next to nothing, and Bi's in Bi₂Se₃ by over half.", "We haven't compared a gradient at Tl with measurement, so the known error doesn't cover it.", "The remaining notes are on the crystal's structure and ground state.", "r²SCAN puts Cu's and Ag's filled d levels too high, so such a compound's gap is typically 1 to 2 eV too narrow, and can close."], "structure": {"cell": {"a": 5.243, "c": 10.767}, "sites": [["Tl", "2a", 0, 0, 0], ["Ag", "2a", 0, 0, 0.3338], ["Ca", "2a", 0, 0, 0.6662], ["F", "4c", 0.181, 0.181, 0.839], ["F", "4c", 0.1987, 0.1987, 0.1491], ["F", "4c", 0.2081, 0.2081, 0.5129]], "relaxed_in": "r²SCAN", "starting_structure": "a calculated one from the Alexandria database"}, "values": {"sites": {"Tl": {"Vzz_1e21_V_per_m2": 9.61, "asymmetry": 0.47}, "Ag": {"Vzz_1e21_V_per_m2": 3.74, "asymmetry": 0.57}, "Ca": {"Vzz_1e21_V_per_m2": 1.93, "asymmetry": 0.23, "Vzz_axis": "at right angles to c", "isotope": "43Ca", "quadrupole_coupling_size_MHz": 1.9, "highest_NQR_line_MHz": 0.405}, "F1": {"Vzz_1e21_V_per_m2": 9.12, "asymmetry": 0.46}, "F2": {"Vzz_1e21_V_per_m2": 8.64, "asymmetry": 0.51}, "F3": {"Vzz_1e21_V_per_m2": 9.85, "asymmetry": 0.39}}}, "ground_state": {"method": "r²SCAN", "program": "dft", "energy_above_hull_meV_per_atom": 49, "magnetic_order": "none"}, "run_times": {"this_property": ["r²SCAN single point with electric field gradients (18 atoms, 128 k-points): 24 s on 4 vCPUs (Intel Xeon)."]}}